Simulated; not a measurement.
{"formula": "ThAs2", "space_group": "P4/nmm", "property": "Bader charges", "method": {"name": "r²SCAN, with Bader's analysis of the density", "program": "our DFT code", "known_error": "In our tests on over 100 crystals, our DFT code's and VASP's mean charges of an element differed by 0.01 e in the median, and by about 0.3 e at most, in perchlorates, where our DFT code's match a calculation with all the electrons."}, "notes": ["Sites are numbered by element in the order of the structure's list, and are given only where an element's atoms differ by 0.05 e or more.", "A Bader charge is not an oxidation state: in a salt it's usually smaller, and in an alloy it also counts how the atoms share the space.", "Our own script averages the atoms' charges, and gives any maximum of the density on a bond between two like atoms of a non-metal or metalloid to those atoms.", "Electrons between the atoms, as in an electride, count as an atom's unless the density has a maximum there.", "The values leave out spin–orbit coupling.", "The remaining notes are on the crystal's structure and ground state.", "A real form can lie above another if it is made at high pressure or temperature. DFT can also misrank two forms, as r²SCAN puts rutile above anatase, and hcp Co above bcc."], "caution": "The crystal's structure or ground state is in some doubt; see the notes after the results.", "structure": {"origin_choice": 2, "cell": {"a": 4.107, "c": 8.612}, "sites": [["Th", "2c", 0.25, 0.25, 0.282], ["As", "2a", 0.75, 0.25, 0], ["As", "2c", 0.25, 0.25, 0.637]], "relaxed_in": "r²SCAN", "starting_structure": "a measured one from the Crystallography Open Database"}, "values": {"mean_charges_e": {"Th": 1.96, "As": -0.98}, "charges_of_unlike_sites_e": {"As1": -0.61, "As2": -1.35}, "mean_basin_volumes_Å3": {"Th": 21.4, "As": 25.6}}, "ground_state": {"method": "r²SCAN", "program": "our DFT code", "energy_above_hull_meV_per_atom": 14, "magnetic_order": "none"}, "notes_on_the_results": {"notes": ["The remaining notes are on the crystal's structure and ground state.", "The crystal lies 14 meV per atom above another structure of this formula, one built by analogy with a form of ThP₂, in space group Pnma."]}, "run_times": {"this_property": ["Our DFT code, r²SCAN single point with Bader charges (6 atoms, 576 k-points): 18 s on 4 vCPUs (AMD EPYC)."]}}